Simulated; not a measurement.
{"material": "Cmc2₁ Si₂N₂O(110) on Im-3m W(100)", "what": "A dielectric film's permittivity, and the inverse capacitance of its ideal interface, calculated in r²SCAN+rVV10", "check_against_measurements": "The interface capacitance from this method failed its check against measurements, so it is only an ideal, abrupt interface's and shouldn't be taken for a real device's. On six measured capacitors it did worse than guessing, being about 60 m²/F too low for two of amorphous Al₂O₃, for which sapphire stood in, and from 7 too low to 9 too high for the others. The permittivities were far better than guessing, but also missed the bars that were set beforehand: the static one through a few crystals with soft modes, and the electronic one narrowly.", "cell": {"method": "Both lattices are from r²SCAN+rVV10 in VASP, and the electrode is strained to fit the film. This is the pair's smallest fit, whose faces needn't be those that would grow. The learned potential PET-MAD, with D3's dispersion, relaxed 32 placings and chose the endings and how the two lie. r²SCAN+rVV10 in our DFT code then relaxed the stack to 0.01 eV/Å, within any symmetry that it nearly had, and with the electrode's last 3 Å held where that potential left it. The DFT runs have no spin. It wasn't searched for unstable modes, and nothing tests whether the two would react.", "film": {"bulk_lattice_lengths_A": [8.874, 5.489, 4.849], "atoms": 100, "thickness_between_outer_atoms_A": 21.9, "plane_at_the_interface_before_relaxing": "2 Si and 2 N"}, "electrode": {"bulk_lattice_lengths_A": [3.159, 3.159, 3.159], "atoms": 35, "thickness_between_outer_atoms_A": 9.3, "plane_at_the_interface_before_relaxing": "5 W", "strain_in_the_plane": "+4.5% and −2.9%"}, "shortest_distance_across": "2.01 Å, from the electrode's W to the film's N"}, "definitions": "The permittivity is along the film's normal. For a film of thickness t, 1/C per area is t/(ε ε₀) plus this one interface's inverse capacitance, and a capacitor's other interface adds its own. t counts from where the film would begin if all its atoms had the density of its middle, and each Å by which that plane is moved into the film adds 11.29/ε m²/F. A negative value only means that the film acts thinner than t. The added oxide thickness is the same quantity in Å of SiO₂. The electrode's imperfect screening is included. A small part of that, the Fermi level's rise within its bands, was worked out from its levels outside the program. Here t counts from 1.00 Å above the electrode's highest atom. Our DFT code's own output counts t from the input's dielectric_boundary, midway between the two sides, and lacks that small part, so it prints another value.", "with_relaxed_ions": {"method": "r²SCAN+rVV10, on 4×4 k-points with 0.15 eV of Gaussian smearing. A charged sheet over the film draws in 3×10¹² electrons per cm², and the values come from a straight line through the potential's change in the film. The ions relax in its field, at 0 K, with the film free along its normal and in shear but clamped in its plane. Constant forces cancel those that the first relaxation left.", "program": "Our DFT code (PAW, 500 eV)", "known_error": "The permittivity was a median of 4% from measurements at room temperature, on 39 crystals, but four of the five measured above 30 came out 18 to 110% too high. The inverse capacitance failed its check, and in trials on about 40 stacks a thicker film, a tighter relaxation or an electrode's finer k-mesh moved it by up to 0.8 m²/F, but for one that then fell into another structure.", "errors_from_the_lines_bend_and_any_leak_alone": {"permittivity": 0.02, "inverse_capacitance_m2_per_F": 0.06}, "static_permittivity": 5.94, "inverse_interface_capacitance_m2_per_F": -1.6, "added_oxide_thickness_A": -0.5}, "with_frozen_ions": {"method": "r²SCAN+rVV10, on 4×4 k-points with 0.15 eV of Gaussian smearing. A charged sheet over the film draws in 3×10¹² electrons per cm², and the values come from a straight line through the potential's change in the film. The ions are frozen.", "program": "Our DFT code (PAW, 500 eV)", "known_error": "The permittivity was 5% too high on average, against 36 measured crystals. This inverse capacitance wasn't compared with measurements. A k-mesh twice as fine moved it by up to 0.3 m²/F on ten electrodes. VASP repeated it within 0.5 on five of the six stacks that had a value in both codes.", "errors_from_the_lines_bend_and_any_leak_alone": {"permittivity": 0.005, "inverse_capacitance_m2_per_F": 0.06}, "electronic_permittivity": 3.2, "inverse_interface_capacitance_m2_per_F": -1.8, "added_oxide_thickness_A": -0.6}, "bulk_crystal": {"method": "The dielectric response of the film's bulk crystal in r²SCAN+rVV10, along the film's normal, at 0 K and in a fixed cell", "program": "our DFT code", "known_error": "Against measurements, the electronic value was 5% too high on average (41 crystals). The static one was a median of 5% off (43), but up to 60% too high where a mode is soft, and over three times too high in rutile.", "pressure_at_this_lattice_GPa": -0.4, "static_permittivity": 5.92, "electronic_permittivity": 3.2}, "structure": {"about": "As relaxed above. The first 100 atoms are the film's.", "cell_in_the_plane_A": [[4.849, 5.217], [-4.849, 5.217]], "symbols": "N Si O N Si Si N O Si N N Si O N Si Si N O Si N N Si O N Si Si N O Si N N Si O N Si Si N O Si N N Si O N Si Si N O Si N N Si O N Si Si N O Si N N Si O N Si Si N O Si N N Si O N Si Si N O Si N N Si O N Si Si N O Si N N Si O N Si Si N O Si N W W W W W W W W W W W W W W W W W W W W W W W W W W W W W W W W W W W", "positions_A": "0.77 5.14 38.85; -2.58 5.50 38.44; -1.99 6.98 38.32; 3.22 4.33 37.71; 0.07 9.78 37.45; 2.46 2.88 37.17; 0.78 3.06 36.89; 0.24 0.42 36.21; 0.03 7.19 35.77; -1.65 7.59 35.71; 0.78 2.18 34.22; -2.39 7.77 34.16; 2.73 4.07 33.65; -1.64 6.67 33.06; 0.03 6.89 32.75; 2.46 5.21 32.52; -4.07 5.44 32.21; 0.30 2.82 31.62; 0.03 9.55 31.11; 3.21 4.72 31.05; 0.78 4.51 29.56; 2.46 4.88 29.50; -2.13 6.40 28.98; 3.21 3.78 28.41; 0.03 9.22 28.09; -2.39 7.54 27.86; 0.78 2.55 27.55; 0.30 5.15 26.96; 0.04 6.67 26.44; -1.64 7.05 26.38; 0.79 1.60 24.92; -2.39 7.21 24.84; 2.71 3.50 24.31; -1.64 6.11 23.74; 0.04 6.35 23.41; 2.46 4.65 23.19; 0.78 4.89 22.88; 0.27 2.26 22.34; 0.04 9.01 21.77; 3.22 4.17 21.72; 0.82 3.85 20.29; 2.47 4.30 20.17; -2.17 5.86 19.63; -1.66 8.43 19.04; 0.01 8.69 18.75; -2.36 6.96 18.44; 0.80 1.98 18.06; 0.50 4.59 17.83; 0.22 6.07 17.22; -1.48 6.44 17.08; -4.08 5.15 38.84; 2.27 5.50 38.44; 2.86 6.98 38.33; -1.63 4.33 37.71; 0.07 4.56 37.45; -2.39 2.88 37.17; 0.78 8.28 36.89; 0.24 5.64 36.21; 0.03 1.97 35.77; -1.65 2.37 35.71; 0.78 7.39 34.22; 2.45 7.77 34.16; -2.12 4.07 33.65; 3.21 6.67 33.06; 0.03 1.68 32.75; -2.39 5.21 32.52; 0.78 5.44 32.21; 0.30 8.04 31.63; 0.03 4.34 31.11; -1.64 4.72 31.05; -4.07 4.50 29.57; -2.39 4.88 29.50; 2.73 6.40 28.98; -1.64 3.78 28.40; 0.03 4.01 28.09; 2.46 7.54 27.86; 0.78 7.77 27.55; -4.55 5.15 26.98; 0.03 1.45 26.45; -1.64 1.83 26.39; 0.78 6.85 24.90; 2.46 7.21 24.84; -2.11 3.51 24.31; 3.21 6.09 23.76; 0.03 1.10 23.45; -2.38 4.66 23.19; -4.06 4.88 22.89; 0.31 7.49 22.28; 0.03 3.76 21.81; -1.64 4.18 21.71; 0.77 9.23 20.21; -2.38 4.35 20.17; 2.75 5.81 19.63; -1.60 3.23 19.09; 0.09 3.39 18.81; 2.46 7.02 18.57; 0.80 7.25 18.34; 0.20 9.78 17.51; -0.12 0.94 16.92; 3.06 6.62 16.99; -0.90 6.40 6.00; -2.84 5.37 7.38; -0.90 6.41 9.00; -2.84 5.36 10.55; -0.91 6.41 12.10; -2.87 5.33 13.70; 1.03 2.36 15.19; 2.01 5.36 6.00; 0.07 4.32 7.38; 2.01 5.37 9.00; 0.06 4.32 10.56; 1.99 5.37 12.14; 0.03 4.33 13.75; -1.02 6.48 15.12; -1.87 3.27 6.00; 1.04 7.45 7.38; -1.87 3.28 9.00; 1.04 7.45 10.55; -1.87 3.27 12.13; 1.04 7.43 13.71; 0.10 9.55 15.17; 1.04 2.23 6.00; -0.90 1.19 7.38; 1.03 2.24 9.00; -0.90 1.19 10.56; 1.04 2.25 12.11; -0.87 1.16 13.69; -1.81 2.90 15.27; 0.07 9.53 6.00; 2.98 3.28 7.38; 0.06 9.54 8.99; 2.97 3.28 10.55; 0.07 9.52 12.08; 2.99 3.33 13.71; 2.06 5.50 15.32"}, "run_times": ["structure search with the learned potential PET-MAD and D3 (135 atoms): 392 s on 16 vCPUs (AMD EPYC).", "r²SCAN+rVV10 relaxation of the stack in our DFT code (135 atoms): 473 s on 16 vCPUs (AMD EPYC).", "r²SCAN+rVV10 gating of the stack with frozen ions in our DFT code (135 atoms): 632 s on 16 vCPUs (AMD EPYC).", "r²SCAN+rVV10 gating of the stack with relaxed ions in our DFT code (135 atoms): 1,470 s on 32 vCPUs (AMD EPYC).", "r²SCAN+rVV10 dielectric response of the bulk crystal in our DFT code (10 atoms): 39 s on 16 vCPUs (AMD EPYC)."]}